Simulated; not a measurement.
{"formula": "InGaSe2", "space_group": "I4/mcm", "property": "electric field gradients and quadrupole couplings", "method": {"name": "r²SCAN+rVV10", "program": "dft", "known_error": "In our tests on 74 crystals, 83 quadrupole couplings of various elements lay typically 10% from the measured ones, and within 25% four times in five, though small ones can be far off."}, "notes": ["The gradients are for atoms at rest. Vzz is the tensor's principal value of largest size. A coupling is the size of eQVzz/h, for the isotope's tabulated quadrupole moment Q (Stone, IAEA, INDC(NDS)-0833, 2021).", "Spin–orbit coupling is left out, which can move the gradients at and beside In. In our tests it moved some heavy elements' by next to nothing, and Bi's in Bi₂Se₃ by over half.", "The remaining notes are on the crystal's structure and ground state.", "A crystal with this formula and space group has been made, but this one began from another, predicted structure, and needn't have the same arrangement of atoms."], "caution": "Some of these results are doubtful; see the notes after them.", "values": {"sites": {"In": {"Vzz_1e21_V_per_m2": -22.4, "asymmetry": 0.0, "isotope": "115In", "quadrupole_coupling_size_MHz": 417, "highest_NQR_line_MHz": 69.6}, "Ga": {"Vzz_1e21_V_per_m2": -0.26, "asymmetry": 0.0, "Vzz_axis": "along c", "isotope": "69Ga", "quadrupole_coupling_size_MHz": 1.07, "highest_NQR_line_MHz": 0.536}, "Se": {"Vzz_1e21_V_per_m2": -12.0, "asymmetry": 0.04}}}, "structure": {"cell": {"a": 8.15, "c": 6.045}, "sites": [["In", "4c", 0, 0, 0], ["Ga", "4b", 0, 0.5, 0.25], ["Se", "8h", 0.163, 0.663, 0]], "relaxed_in": "r²SCAN+rVV10", "starting_structure": "a calculated one from the Alexandria database"}, "ground_state": {"method": "r²SCAN+rVV10", "program": "dft", "energy_above_hull_meV_per_atom": 38, "magnetic_order": "none"}, "notes_on_the_results": {"notes": ["By Löwdin's projections, Ga's p orbital along the axis of Vzz holds 0.55 electrons, and the two across it 0.59 each on average. These counts move charge from anions to cations, so they compare only between sites with like neighbours, and to about 0.03 electron. In our tests an imbalance of under 0.2 electron followed the gradient poorly.", "At In and Se, a coarser mesh of k-points may change the gradient by up to a quarter, or by 0.04 × 10²¹ V/m² where it is small.", "The remaining notes are on the crystal's structure and ground state.", "Learned potentials relaxed some other structures of this formula and put them higher, and DFT didn't calculate them, so one may still be lower."]}, "run_times": {"this_property": ["r²SCAN+rVV10 single point with electric field gradients, 2 runs (8 atoms): 13 s (11×11×11 k-mesh) and 16 s (2,048 k-points) on 16 vCPUs (AMD EPYC).", "r²SCAN+rVV10 single point (8 atoms, 8×8×8 k-mesh): 25 s on 4 vCPUs (AMD EPYC).", "Together these used 9.4 vCPU-minutes."]}}